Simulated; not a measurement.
{"formula": "C2H5IN6PbS", "space_group": "P2_1/c", "property": "electric field gradients and quadrupole couplings", "method": {"name": "r²SCAN+rVV10", "program": "dft", "known_error": "In our tests on 74 crystals, 83 quadrupole couplings of various elements lay typically 10% from the measured ones, and within 25% four times in five, though small ones can be far off."}, "notes": ["The gradients are for atoms at rest. Vzz is the tensor's principal value of largest size. A coupling is the size of eQVzz/h, for the isotope's tabulated quadrupole moment Q (Stone, IAEA, INDC(NDS)-0833, 2021). A site's number counts its element's sites in the structure's order.", "Spin–orbit coupling is left out, which can move the gradients at and beside Pb and I. In our tests it moved some heavy elements' by next to nothing, and Bi's in Bi₂Se₃ by over half.", "We haven't compared a gradient at Pb with measurement, so the known error doesn't cover it.", "Our tests had no ²H, and no ¹⁴N in a molecule. Where water or a CH₃, NH₃ or NH₄ group turns, a measured coupling is an average, and can be far smaller.", "The remaining notes are on the crystal's structure and ground state.", "Without spin–orbit coupling, the gap in r²SCAN+rVV10 of a halide of Tl or Pb is typically about 10% too narrow.", "With spin–orbit coupling a gap in r²SCAN+rVV10 is usually too narrow, so it needn't be nearer the real one than the gap without."], "caution": "Some of these results are doubtful; see the notes after them.", "structure": {"cell": {"a": 10.174, "b": 11.597, "c": 7.673, "beta": 106.68}, "sites": [["Pb", "4e", 0.1493, 0.159, 0.4263], ["C", "4e", 0.1056, 0.7373, 0.9229], ["C", "4e", 0.2493, 0.6076, 0.8789], ["N", "4e", 0.0604, 0.6343, 0.9523], ["N", "4e", 0.1522, 0.5523, 0.9271], ["N", "4e", 0.2257, 0.7223, 0.8753], ["N", "4e", 0.3054, 0.6959, 0.3191], ["N", "4e", 0.3544, 0.0589, 0.3151], ["N", "4e", 0.3639, 0.5611, 0.8506], ["H", "4e", 0.3386, 0.0734, 0.1789], ["H", "4e", 0.2433, 0.6268, 0.2719], ["H", "4e", 0.3812, 0.6681, 0.4304], ["H", "4e", 0.4457, 0.0951, 0.3837], ["H", "4e", 0.412, 0.6094, 0.7756], ["S", "4e", 0.032, 0.6315, 0.436], ["I", "4e", 0.3623, 0.1225, 0.8366]], "relaxed_in": "r²SCAN+rVV10", "starting_structure": "a measured one from the Crystallography Open Database"}, "values": {"sites": {"Pb": {"Vzz_1e21_V_per_m2": -12.9, "asymmetry": 0.92}, "C1": {"Vzz_1e21_V_per_m2": -1.69, "asymmetry": 0.41}, "C2": {"Vzz_1e21_V_per_m2": -1.27, "asymmetry": 0.27}, "N1": {"Vzz_1e21_V_per_m2": 7.93, "asymmetry": 0.52, "isotope": "14N", "quadrupole_coupling_size_MHz": 3.92, "highest_NQR_line_MHz": 3.45}, "N2": {"Vzz_1e21_V_per_m2": 7.72, "asymmetry": 0.13, "isotope": "14N", "quadrupole_coupling_size_MHz": 3.82, "highest_NQR_line_MHz": 2.98}, "N3": {"Vzz_1e21_V_per_m2": -8.93, "asymmetry": 0.47, "isotope": "14N", "quadrupole_coupling_size_MHz": 4.42, "highest_NQR_line_MHz": 3.83}, "N4": {"Vzz_1e21_V_per_m2": -11.8, "asymmetry": 0.9, "isotope": "14N", "quadrupole_coupling_size_MHz": 5.83, "highest_NQR_line_MHz": 5.68}, "N5": {"Vzz_1e21_V_per_m2": -10.6, "asymmetry": 0.89, "isotope": "14N", "quadrupole_coupling_size_MHz": 5.25, "highest_NQR_line_MHz": 5.11}, "N6": {"Vzz_1e21_V_per_m2": -11.8, "asymmetry": 0.5, "isotope": "14N", "quadrupole_coupling_size_MHz": 5.85, "highest_NQR_line_MHz": 5.12}, "H1": {"Vzz_1e21_V_per_m2": 3.22, "asymmetry": 0.17, "isotope": "2H", "quadrupole_coupling_size_MHz": 0.223, "highest_NQR_line_MHz": 0.176}, "H2": {"Vzz_1e21_V_per_m2": 3.34, "asymmetry": 0.18, "isotope": "2H", "quadrupole_coupling_size_MHz": 0.231, "highest_NQR_line_MHz": 0.184}, "H3": {"Vzz_1e21_V_per_m2": 3.26, "asymmetry": 0.18, "isotope": "2H", "quadrupole_coupling_size_MHz": 0.225, "highest_NQR_line_MHz": 0.179}, "H4": {"Vzz_1e21_V_per_m2": 3.43, "asymmetry": 0.15, "isotope": "2H", "quadrupole_coupling_size_MHz": 0.237, "highest_NQR_line_MHz": 0.187}, "H5": {"Vzz_1e21_V_per_m2": 3.2, "asymmetry": 0.2, "isotope": "2H", "quadrupole_coupling_size_MHz": 0.221, "highest_NQR_line_MHz": 0.177}, "S": {"Vzz_1e21_V_per_m2": 20.9, "asymmetry": 0.5, "isotope": "33S", "quadrupole_coupling_size_MHz": 35.0, "highest_NQR_line_MHz": 18.2}, "I": {"Vzz_1e21_V_per_m2": 11.2, "asymmetry": 0.72, "Vzz_axis": "at 77° to the line to its nearest atom, an H", "isotope": "127I", "quadrupole_coupling_size_MHz": 186, "highest_NQR_line_MHz": 51.5}}}, "ground_state": {"method": "r²SCAN+rVV10", "program": "dft", "energy_above_hull_meV_per_atom": 256, "magnetic_order": "none"}, "notes_on_the_results": {"notes": ["By Löwdin's projections, I's p orbital along the axis of Vzz holds 1.76 electrons, and the two across it 1.88 each on average. These counts move charge from anions to cations, so they compare only between sites with like neighbours, and to about 0.03 electron. In our tests an imbalance of under 0.2 electron followed the gradient poorly.", "Where the asymmetry is near 1, Vzz's sign and axis say little.", "The remaining notes are on the crystal's structure and ground state.", "The ground state's band edges weren't searched for again with spin–orbit coupling, so its gap with that may be too wide."]}, "run_times": {"this_property": ["r²SCAN+rVV10 single point with electric field gradients (64 atoms, 48 k-points): 31 s on 16 vCPUs (AMD EPYC).", "r²SCAN+rVV10 single point (64 atoms, 48 k-points): 30 s on 16 vCPUs (AMD EPYC).", "Together these used 16 vCPU-minutes."]}}